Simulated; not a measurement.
{"material": "amorphous SiO₂/largely crystalline HfO₂ with an oxide layer of 75% Sr and 25% Mo", "family": "dipole layers between amorphous silica and largely crystalline hafnia", "design": {"dopant": "Sr", "codopant": "Mo", "share": 25}, "added_cations_1e14_per_cm2": {"Mo": 1.81, "Sr": 5.44}, "method": "Learned potentials made this structure. NEP89 quenched the two films, and PET-MAD relaxed them, and then, with every mass set to 25 u, melted the middle of the stack at 5000 K, held it at 3200 K for 4.5 ps, cooled it to 1400 K in 9 ps and then to 100 K, and relaxed it. r²SCAN at 500 eV (PAW, Γ point, dipole correction) then relaxed it for up to 12 steps, towards 0.12 eV/Å. Atoms tagged 0 stayed where the potentials put them, and those tagged 2 moved as one body. The undoped stacks' and crystalline oxides' values were calculated beforehand in the DFT code, with the same PAW files. A threshold shift is the vacuum step of a blank, which is the same stack with a layer of HfO₂, less this stack's.", "check_against_measurements": "This method missed its check: for six elements, differences between mean shifts were 0.32 V off, where 0.25 was allowed and predicting no change gives 0.44. That supports a large change's direction, and not its size. The other quantities are unchecked. No measured shift was compared for Mo. Measured with Sr alone, in other stacks: the most negative of five caps of unknown dose (Kirsch et al., Applied Physics Letters, 2008), whose shifts were 0.25 to 0.6 V in size (Sivasubramani et al., VLSI Symposium 2007).", "limits": "There is no silicon channel, gate metal or fixed charge, and the layer was put at the interface by hand. The potentials have no explicit long-range electrostatics. PET-MAD's energies favour large dipoles more than r²SCAN's do, so it probably exaggerates differences between layers. The slab's free faces can set its gap. The melt's height is fixed by an assumed volume for each oxide, which the added thickness mostly repeats.", "note": "This is one small glass. Its step scatters from glass to glass by 0.6 to 1.2 V, depending on the layer, so only the mean of many is a prediction. A state's shares are as the DFT code divides it among the atoms, and another division would give other shares.", "zero_of_the_shifts": "The blank only adds HfO₂ to HfO₂, which should shift nothing, yet its vacuum step lies 0.26 ± 0.05 V from that of the stack with no layer, for an unknown cause. So the zero of these shifts is unsure by about that much, and those from the blank were mostly more negative than the measured ones.", "threshold_shift_of_all_cells_V": {"mean": -0.851, "standard_error": 0.081, "cells": 127, "mean_from_the_stack_with_no_layer": -0.588}, "r2SCAN": {"vacuum_step_hafnia_less_silica_eV": -1.326, "slab_gap_eV": 2.12, "highest_filled_state_shares": {"Si": 0.01, "O": 0.93, "Hf": 0.04, "Mo": 0.0, "Sr": 0.02}, "lowest_empty_state_shares": {"Si": 0.0, "O": 0.37, "Hf": 0.04, "Mo": 0.58, "Sr": 0.0}, "threshold_shift_V": -0.591, "largest_force_left_eV_per_angstrom": 0.057, "dopants": {"Mo": {"effective_coordination_number": 4.19, "oxygen_bond_angstrom": 1.804, "share_of_its_oxygens_on_Si": 0.11, "share_of_its_oxygens_on_Hf": 0.56}, "Sr": {"effective_coordination_number": 5.18, "oxygen_bond_angstrom": 2.501, "share_of_its_oxygens_on_Si": 0.3, "share_of_its_oxygens_on_Hf": 0.7}}, "Si_O_Si_bridges": 45, "oxygens_on_one_Si": 6, "O_O_bonds": 0}, "structure_from_the_learned_potentials": {"cell_angstrom": [10.5, 10.5, 30.0], "elements": "Si Si O O Si O Si O O O O O Si O O O Si O O O O Si O O Si O O O O O Si O O O O O O Si O O Si O O O Si O O O O O O Si O Si O O O Si O Si Si O Si Si Si Si Si O Si O Si O O O O Hf O Hf O O Hf O O Hf Hf Hf O Hf Hf O Hf O O O O O O O O Hf Hf O O O Hf Hf O Hf O O O O O Hf O O Hf Hf O O O Hf O O O O O Hf O O O Hf Hf O O O O Hf Hf Hf O O O O Mo Sr Sr Sr O Mo O O O O O Sr O Sr O Sr O O O O", "tags": "11101100101010010100111100111001100011101110011100100000011110100000011022212222111112112111122221212221221222112112221111211121112221221121212111111111111111111111", "positions_angstrom": [[7.925, 8.103, 11.248], [10.412, 5.029, 11.456], [9.153, 7.839, 10.192], [8.092, 8.083, 7.967], [0.182, 2.689, 9.315], [8.506, 8.004, 12.726], [3.524, 4.917, 7.992], [3.116, 3.634, 7.048], [1.889, 8.82, 9.991], [4.098, 6.416, 5.501], [0.714, 1.097, 12.839], [0.769, 2.7, 6.071], [1.171, 8.104, 11.305], [2.774, 8.664, 6.471], [2.64, 6.227, 7.634], [7.67, 1.486, 9.904], [5.498, 5.743, 6.133], [0.335, 4.036, 10.211], [1.29, 6.825, 5.545], [4.812, 10.078, 6.065], [4.323, 8.422, 10.632], [4.558, 4.608, 10.847], [0.548, 6.554, 11.208], [3.553, 0.472, 10.942], [6.309, 0.128, 6.259], [5.06, 5.32, 7.639], [4.906, 8.069, 13.249], [4.214, 3.103, 11.568], [3.564, 4.594, 9.568], [6.863, 2.955, 7.702], [2.055, 2.389, 7.028], [5.151, 1.955, 9.441], [4.187, 5.898, 11.738], [10.346, 6.828, 7.886], [1.585, 2.335, 8.586], [8.13, 5.674, 8.98], [0.165, 9.375, 11.651], [7.423, 0.57, 11.232], [6.004, 1.133, 11.846], [6.619, 6.899, 6.077], [10.37, 0.504, 11.644], [10.425, 1.359, 10.244], [6.891, 6.888, 10.984], [3.594, 10.123, 8.5], [2.75, 7.057, 6.24], [8.749, 5.048, 11.415], [6.167, 4.496, 10.522], [7.213, 9.506, 10.91], [6.418, 1.572, 5.5], [9.166, 7.465, 5.645], [8.957, 2.592, 14.809], [3.431, 10.082, 6.893], [10.021, 4.987, 6.134], [7.791, 7.989, 6.359], [2.642, 0.963, 6.53], [6.151, 4.342, 5.525], [6.517, 0.387, 7.844], [4.044, 7.561, 12.049], [2.731, 8.166, 15.734], [3.349, 9.56, 10.004], [4.712, 1.628, 10.955], [9.66, 3.036, 8.055], [7.478, 5.457, 10.478], [9.029, 7.041, 8.806], [10.364, 6.546, 6.275], [6.956, 3.012, 6.069], [6.589, 1.735, 8.729], [8.534, 3.008, 5.672], [9.867, 3.431, 6.48], [8.764, 0.65, 12.138], [8.991, 7.583, 14.208], [7.341, 9.453, 5.806], [5.917, 7.456, 24.494], [8.31, 9.205, 22.487], [3.11, 0.455, 24.442], [3.046, 5.879, 20.388], [5.588, 2.206, 22.683], [9.726, 0.452, 22.972], [5.917, 0.456, 24.495], [3.06, 9.206, 22.485], [10.319, 3.921, 18.549], [0.982, 2.326, 18.411], [9.465, 3.929, 20.761], [7.951, 2.35, 20.341], [10.209, 4.068, 14.803], [7.061, 9.205, 24.072], [9.443, 7.457, 20.859], [4.938, 0.556, 18.587], [4.475, 7.455, 22.968], [1.395, 5.298, 19.275], [0.671, 0.012, 18.511], [4.174, 8.945, 18.688], [6.956, 7.223, 20.051], [5.588, 5.705, 22.682], [3.059, 2.206, 22.485], [0.668, 0.452, 24.498], [3.059, 5.708, 22.485], [4.044, 4.118, 20.727], [8.358, 3.956, 24.446], [8.184, 5.646, 20.471], [1.813, 5.702, 24.073], [5.917, 3.956, 24.496], [0.338, 9.204, 22.685], [1.293, 0.124, 20.464], [7.062, 5.704, 24.073], [1.813, 2.203, 24.072], [0.085, 8.21, 14.325], [7.062, 2.204, 24.073], [0.667, 3.953, 24.5], [3.108, 3.955, 24.441], [4.278, 7.547, 20.831], [6.508, 4.415, 17.439], [8.309, 2.206, 22.488], [2.793, 9.292, 20.36], [0.806, 0.395, 16.552], [3.109, 7.456, 24.444], [9.725, 7.453, 22.973], [4.476, 3.956, 22.968], [4.18, 0.303, 20.749], [9.272, 5.856, 18.844], [4.527, 5.983, 18.893], [0.345, 7.287, 19.212], [0.337, 5.703, 22.686], [2.846, 0.476, 18.282], [9.585, 9.102, 18.832], [0.353, 7.122, 17.043], [0.337, 2.204, 22.688], [2.385, 1.76, 16.616], [1.559, 5.733, 14.936], [8.816, 0.51, 20.722], [0.669, 7.453, 24.497], [1.814, 9.202, 24.072], [9.725, 3.953, 22.973], [4.044, 2.648, 18.001], [8.358, 7.456, 24.447], [8.358, 0.454, 24.445], [6.449, 9.524, 19.39], [8.214, 9.156, 20.298], [4.477, 0.457, 22.97], [5.328, 3.933, 18.876], [5.588, 9.206, 22.682], [8.83, 2.517, 18.611], [8.309, 5.707, 22.488], [6.845, 4.204, 20.35], [5.462, 7.728, 18.971], [7.377, 2.355, 16.631], [8.054, 6.26, 16.727], [2.545, 2.214, 20.209], [6.021, 7.557, 17.362], [1.247, 7.325, 15.51], [1.619, 8.752, 18.627], [9.143, 5.992, 14.516], [6.218, 1.99, 19.347], [1.711, 7.445, 20.714], [5.807, 0.43, 16.889], [4.793, 9.508, 15.123], [2.419, 7.867, 12.337], [2.429, 2.569, 13.323], [1.362, 3.048, 15.415], [9.807, 0.285, 14.687], [9.796, 4.408, 16.755], [3.415, 1.156, 15.11], [0.403, 4.333, 12.818], [8.17, 8.379, 15.306]]}, "structure_after_r2SCAN": {"cell_angstrom": [10.5, 10.5, 30.0], "elements": "Si Si O O Si O Si O O O O O Si O O O Si O O O O Si O O Si O O O O O Si O O O O O O Si O O Si O O O Si O O O O O O Si O Si O O O Si O Si Si O Si Si Si Si Si O Si O Si O O O O Hf O Hf O O Hf O O Hf Hf Hf O Hf Hf O Hf O O O O O O O O Hf Hf O O O Hf Hf O Hf O O O O O Hf O O Hf Hf O O O Hf O O O O O Hf O O O Hf Hf O O O O Hf Hf Hf O O O O Mo Sr Sr Sr O Mo O O O O O Sr O Sr O Sr O O O O", "tags": "11101100101010010100111100111001100011101110011100100000011110100000011022212222111112112111122221212221221222112112221111211121112221221121212111111111111111111111", "positions_angstrom": [[7.858, 8.18, 11.166], [10.357, 5.086, 11.438], [9.124, 7.873, 10.176], [8.092, 8.083, 7.967], [0.178, 2.694, 9.319], [8.402, 8.197, 12.655], [3.524, 4.917, 7.992], [3.116, 3.634, 7.048], [1.881, 8.83, 9.962], [4.098, 6.416, 5.501], [0.62, 1.185, 12.854], [0.769, 2.7, 6.071], [1.14, 8.132, 11.267], [2.774, 8.664, 6.471], [2.64, 6.227, 7.634], [7.669, 1.545, 9.906], [5.498, 5.743, 6.133], [0.314, 4.025, 10.254], [1.29, 6.825, 5.545], [4.812, 10.078, 6.065], [4.296, 8.457, 10.687], [4.522, 4.649, 10.873], [0.508, 6.588, 11.132], [3.521, 0.501, 10.926], [6.309, 0.128, 6.259], [5.06, 5.32, 7.639], [4.764, 8.154, 13.353], [4.168, 3.134, 11.576], [3.546, 4.631, 9.578], [6.863, 2.955, 7.702], [2.055, 2.389, 7.028], [5.149, 1.967, 9.444], [4.162, 5.936, 11.785], [10.346, 6.828, 7.886], [1.585, 2.335, 8.586], [8.13, 5.674, 8.98], [0.167, 9.419, 11.624], [7.384, 0.611, 11.208], [5.972, 1.17, 11.842], [6.619, 6.899, 6.077], [10.338, 0.53, 11.649], [10.406, 1.363, 10.236], [6.85, 6.939, 10.937], [3.594, 10.123, 8.5], [2.75, 7.057, 6.24], [8.7, 5.092, 11.41], [6.128, 4.534, 10.539], [7.15, 9.575, 10.783], [6.418, 1.572, 5.5], [9.166, 7.465, 5.645], [8.691, 2.924, 14.813], [3.431, 10.082, 6.893], [10.021, 4.987, 6.134], [7.791, 7.989, 6.359], [2.642, 0.963, 6.53], [6.151, 4.342, 5.525], [6.517, 0.387, 7.844], [3.983, 7.609, 12.108], [2.49, 8.483, 15.843], [3.335, 9.58, 10.01], [4.671, 1.664, 10.954], [9.66, 3.036, 8.055], [7.437, 5.495, 10.465], [9.029, 7.041, 8.806], [10.364, 6.546, 6.275], [6.956, 3.012, 6.069], [6.589, 1.735, 8.729], [8.534, 3.008, 5.672], [9.867, 3.431, 6.48], [8.714, 0.657, 12.127], [8.82, 7.894, 14.172], [7.341, 9.453, 5.806], [5.385, 8.022, 24.516], [7.777, 9.771, 22.509], [2.577, 1.021, 24.464], [2.588, 6.421, 20.407], [5.056, 2.772, 22.705], [9.194, 1.018, 22.994], [5.384, 1.022, 24.517], [2.527, 9.772, 22.507], [9.892, 4.43, 18.576], [0.553, 2.837, 18.429], [8.986, 4.482, 20.785], [7.493, 2.904, 20.367], [9.941, 4.402, 14.83], [6.528, 9.771, 24.094], [8.966, 8.002, 20.867], [4.541, 1.034, 18.634], [3.943, 8.022, 22.99], [0.937, 5.818, 19.313], [0.163, 0.573, 18.572], [3.737, 9.428, 18.666], [6.481, 7.76, 20.097], [5.056, 6.271, 22.704], [2.527, 2.773, 22.507], [0.135, 1.018, 24.52], [2.527, 6.275, 22.508], [3.58, 4.669, 20.744], [7.825, 4.522, 24.468], [7.732, 6.192, 20.479], [1.28, 6.269, 24.095], [5.384, 4.523, 24.518], [-0.195, 9.77, 22.707], [0.824, 0.678, 20.5], [6.53, 6.271, 24.095], [1.28, 2.769, 24.095], [-0.092, 8.506, 14.335], [6.529, 2.77, 24.095], [0.135, 4.52, 24.523], [2.575, 4.521, 24.463], [3.804, 8.093, 20.841], [6.082, 4.866, 17.414], [7.776, 2.772, 22.51], [2.326, 9.852, 20.354], [0.41, 0.849, 16.62], [2.576, 8.022, 24.466], [9.192, 8.019, 22.995], [3.944, 4.522, 22.99], [3.719, 0.845, 20.784], [8.805, 6.375, 18.828], [4.097, 6.504, 18.896], [-0.115, 7.828, 19.23], [-0.196, 6.269, 22.708], [2.434, 0.968, 18.398], [9.09, 9.654, 18.844], [0.01, 7.556, 17.085], [-0.196, 2.77, 22.71], [2.049, 2.15, 16.662], [1.287, 6.043, 15.093], [8.357, 1.06, 20.753], [0.136, 8.019, 24.52], [1.281, 9.768, 24.094], [9.192, 4.519, 22.996], [3.62, 3.141, 17.984], [7.826, 8.022, 24.469], [7.826, 1.02, 24.467], [5.972, 10.047, 19.459], [7.74, 9.707, 20.328], [3.944, 1.023, 22.992], [4.893, 4.441, 18.855], [5.055, 9.772, 22.704], [8.401, 3.018, 18.648], [7.776, 6.273, 22.51], [6.39, 4.762, 20.319], [5.017, 8.22, 18.987], [7.014, 2.789, 16.622], [7.645, 6.67, 16.658], [2.12, 2.752, 20.22], [5.674, 8.081, 17.398], [0.996, 7.659, 15.6], [1.126, 9.316, 18.655], [8.913, 6.311, 14.508], [5.765, 2.513, 19.386], [1.244, 7.988, 20.716], [5.442, 0.867, 16.949], [4.52, 9.775, 15.207], [2.348, 7.876, 12.331], [2.219, 2.815, 13.344], [1.074, 3.386, 15.404], [9.552, 0.614, 14.682], [9.424, 4.82, 16.749], [3.082, 1.443, 15.203], [0.296, 4.504, 12.866], [7.974, 8.751, 15.207]]}, "run_times": ["melt and quench of 2 cells with the learned potential PET-MAD, 64 runs (164 atoms): 2,013 to 4,847 s each on 4 vCPUs (AMD EPYC, Intel Xeon).", "r²SCAN relaxation, 128 runs (164 atoms): 104 to 1,006 s each on 16 vCPUs (AMD EPYC, Intel Xeon).", "HSE06 single point, 4 runs (164 atoms): 482 to 941 s each on 16 vCPUs (AMD EPYC, Intel Xeon)."]}